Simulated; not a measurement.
{"material": "amorphous Hf₅₉Si₄₁ oxynitride with 33% N", "family": "amorphous high-κ oxides", "design": {"base": "Hf", "second": "Si", "second_percent": 41, "third": null, "third_percent": 0, "fourth": null, "fourth_percent": 0, "nitrogen": 33}, "nominal_atomic_percent": {"Hf": 21.72, "N": 20.85, "O": 42.34, "Si": 15.09}, "method": "One cell of this glass, which learned potentials quenched from the melt and DFT then relaxed. One cell's values scatter about the glass's. Springs kept the hot anions from pairing. So fast a quench leaves more disorder than a real glass has, and the composition may really crystallise or unmix. VASP then calculated the cells in r²SCAN+rVV10 at one k-point, without spin. A cell counts as relaxed if no force is over 0.15 eV/Å. A learned potential proposes how the ions follow a strain or a field, and directions in which it slides are pinned. That can leave one cell's modulus a fifth too high. The moduli are Voigt's averages, an upper bound. Neighbours are counted within 1.32 times the cation's usual distance to its three nearest anions, and their means are over the cations. The mean bond length averages each kind of bond's median. The formation energy is from the elements' crystals and molecules, whose runs had their own cutoff and k-meshes, with no correction. The electrons' responses are plain r²SCAN's. The spectrum is of independent electrons on a finer mesh, with the empty bands raised by HSE06's shift. Tauc's line is fitted where α is 30,000 to 200,000 per cm, and no gap is given where it ends well below the cells' lowest transitions. The index is at 633 nm, from ε∞ in a finite field, with that spectrum's dispersion.", "check_against_measurements": {"summary": "Against measurements on dense films and bulk glasses of oxides and oxynitrides, this method's mean error, and its root-mean-square error in a change, were: density 1% low and 5% (45 cases); Young's modulus 18% low and 21% (29 cases); index 1% high and 3% (34 cases); dielectric constant κ 3% low and 37% (76 cases); Tauc gap 13% low and 23% (31 cases, and 1 with no value). Over amorphous materials of all sorts, they were 1% high and 2% for 50 bond lengths, and 1% high and 13% for 53 coordination numbers. No formation energy or thermal conductivity was compared.", "properties": {"density": {"bar": "met", "least_change_taken_as_resolved": "12%"}, "Young's modulus": {"bar": "missed, with an error in a change of 21% (23% among films), against a bar of 11% and 64% for predicting no change", "least_change_taken_as_resolved": "26%"}, "refractive index": {"bar": "missed, with an error in a change of 4.1% among films, against a bar of 3.5% and 19% for predicting no change", "least_change_taken_as_resolved": "7%"}, "dielectric constant κ": {"bar": "missed, with an error in a change of 37% (45% among films), against a bar of 15% and 90% for predicting no change", "least_change_taken_as_resolved": "57%"}, "Tauc gap": {"bar": "missed, with an error in a change of 23%, against a bar of 9% and 39% for predicting no change", "least_change_taken_as_resolved": "26%"}, "mean bond length": {"bar": "missed, with an error in a change of 2.7% among films, against a bar of 2% and 22% for predicting no change", "least_change_taken_as_resolved": "4%"}, "mean coordination number": {"bar": "missed, with an error in a change of 13% (15% among films), against a bar of 10% and 69% for predicting no change", "least_change_taken_as_resolved": "17%"}}}, "atoms_in_the_cell": {"Hf": 22, "N": 22, "O": 43, "Si": 16}, "density_g_per_cm3": 6.835, "youngs_modulus_gpa": 138.088, "mean_coordination": 5.053, "mean_bond_length_angstrom": 1.97, "formation_energy_ev_per_atom": -2.679, "static_dielectric_constant": 13.414, "refractive_index": 2.061, "tauc_gap_ev": 3.915, "bulk_modulus_gpa": 116.577, "shear_modulus_gpa": 53.005, "electronic_dielectric_constant": 4.087, "hse06_gap_between_levels_at_gamma_ev": 3.515, "failures": [], "structure_from_the_learned_potential": {"cubic_cell_side_angstrom": 10.942, "positions_angstrom": {"Hf": [[1.403, 8.409, 8.022], [9.365, 5.955, 6.81], [3.332, 6.718, 10.071], [1.127, 1.478, 3.128], [8.828, 3.142, 0.228], [6.271, 9.02, 9.609], [7.632, 7.546, 4.224], [2.287, 6.891, 2.296], [4.026, 3.778, 7.935], [0.581, 10.888, 5.843], [8.554, 6.463, 1.337], [5.039, 8.636, 1.749], [4.82, 7.947, 6.506], [7.786, 10.402, 7.356], [0.486, 5.383, 10.613], [9.578, 3.123, 5.42], [6.541, 5.712, 9.226], [5.696, 10.292, 4.443], [9.194, 0.317, 4.057], [0.255, 7.869, 4.434], [5.273, 5.287, 3.411], [2.823, 3.808, 1.78]], "N": [[8.365, 6.214, 8.488], [8.098, 3.787, 6.869], [10.714, 1.647, 4.774], [5.675, 1.386, 3.536], [0.335, 6.402, 2.817], [7.634, 10.819, 2.707], [4.05, 10.191, 2.759], [8.258, 9.023, 8.885], [9.791, 4.699, 1.3], [10.161, 1.613, 10.811], [2.87, 1.784, 2.019], [5.839, 10.548, 8.41], [2.81, 4.248, 6.238], [4.449, 6.377, 5.273], [6.123, 0.914, 6.085], [8.737, 8.129, 2.5], [3.734, 1.66, 7.834], [2.009, 0.201, 4.433], [5.963, 3.797, 4.922], [6.166, 8.573, 3.386], [4.059, 9.481, 5.39], [2.335, 5.648, 0.654]], "O": [[1.766, 10.629, 7.531], [1.492, 1.435, 9.483], [9.708, 4.531, 4.096], [1.318, 9.417, 9.722], [5.725, 4.899, 7.41], [6.803, 8.986, 5.928], [10.509, 3.789, 9.616], [5.963, 2.476, 8.186], [2.031, 3.957, 8.574], [0.809, 8.882, 6.146], [5.888, 7.444, 8.374], [5.442, 0.775, 1.032], [3.296, 7.762, 7.953], [4.774, 4.097, 1.947], [1.559, 6.497, 5.392], [9.794, 7.034, 10.573], [7.042, 6.256, 0.112], [7.547, 2.316, 1.444], [8.05, 2.034, 4.631], [1.167, 2.088, 7.017], [1.432, 6.659, 9.338], [10.862, 4.378, 6.696], [4.371, 6.87, 2.282], [4.432, 5.125, 9.525], [2.959, 5.139, 3.542], [6.825, 9.141, 0.709], [4.711, 8.074, 10.639], [7.643, 3.663, 9.59], [3.308, 10.675, 0.235], [10.565, 9.793, 4.051], [9.483, 7.351, 5.341], [2.389, 8.327, 0.843], [9.31, 10.688, 6.069], [7.467, 6.018, 5.749], [10.417, 7.513, 7.963], [9.219, 10.077, 0.656], [1.375, 3.422, 0.253], [8.329, 1.334, 8.156], [0.867, 10.592, 1.077], [0.918, 3.596, 2.885], [10.212, 0.998, 2.347], [7.191, 5.948, 2.967], [2.109, 8.517, 3.598]], "Si": [[2.156, 1.175, 8.034], [1.406, 3.764, 7.071], [8.096, 9.495, 1.719], [6.36, 2.136, 4.847], [6.591, 1.188, 2.144], [5.298, 1.002, 7.607], [2.997, 9.821, 4.107], [10.308, 0.278, 0.871], [3.894, 0.534, 1.582], [10.703, 4.804, 2.811], [1.968, 9.761, 0.193], [2.912, 5.615, 5.21], [9.179, 7.597, 9.087], [0.513, 2.512, 10.17], [6.736, 4.619, 6.158], [7.608, 2.755, 8.186]]}}, "structure_relaxed_by_dft": {"cubic_cell_side_angstrom": 10.929, "positions_angstrom": {"Hf": [[1.398, 8.38, 7.99], [9.337, 5.939, 6.802], [3.322, 6.7, 10.041], [1.114, 1.468, 3.11], [8.813, 3.158, 0.198], [6.273, 9.011, 9.598], [7.62, 7.569, 4.234], [2.291, 6.87, 2.329], [4.036, 3.763, 7.933], [0.579, 10.895, 5.859], [8.581, 6.468, 1.375], [4.992, 8.619, 1.723], [4.82, 7.922, 6.504], [7.79, 10.407, 7.34], [0.49, 5.395, 10.617], [9.568, 3.122, 5.411], [6.54, 5.706, 9.236], [5.69, 10.288, 4.423], [9.175, 0.321, 4.057], [0.225, 7.884, 4.41], [5.28, 5.294, 3.395], [2.833, 3.804, 1.77]], "N": [[8.357, 6.217, 8.491], [8.083, 3.819, 6.862], [10.702, 1.651, 4.761], [5.665, 1.402, 3.526], [0.308, 6.4, 2.768], [7.594, 10.806, 2.722], [4.045, 10.193, 2.767], [8.25, 9.024, 8.888], [9.771, 4.672, 1.295], [10.157, 1.627, 10.805], [2.855, 1.781, 2.005], [5.836, 10.524, 8.388], [2.807, 4.218, 6.221], [4.422, 6.373, 5.255], [6.13, 0.913, 6.084], [8.742, 8.158, 2.53], [3.724, 1.638, 7.838], [1.996, 0.209, 4.427], [5.956, 3.804, 4.913], [6.117, 8.542, 3.381], [4.052, 9.465, 5.399], [2.332, 5.66, 0.65]], "O": [[1.76, 10.577, 7.553], [1.481, 1.409, 9.491], [9.702, 4.525, 4.087], [1.344, 9.342, 9.732], [5.707, 4.908, 7.411], [6.843, 9.022, 5.876], [10.486, 3.798, 9.615], [5.936, 2.487, 8.15], [2.031, 3.896, 8.56], [0.831, 8.87, 6.114], [5.899, 7.442, 8.346], [5.442, 0.782, 1.021], [3.296, 7.723, 7.926], [4.786, 4.085, 1.947], [1.526, 6.463, 5.345], [9.8, 7.045, 10.579], [7.089, 6.261, 0.119], [7.562, 2.307, 1.426], [8.037, 2.031, 4.632], [1.162, 2.033, 7.006], [1.422, 6.61, 9.294], [10.847, 4.345, 6.698], [4.37, 6.838, 2.262], [4.418, 5.104, 9.52], [2.964, 5.108, 3.529], [6.801, 9.129, 0.72], [4.729, 8.022, 10.61], [7.599, 3.685, 9.566], [3.323, 10.652, 0.232], [10.55, 9.803, 4.062], [9.474, 7.333, 5.341], [2.452, 8.334, 0.898], [9.326, 10.7, 6.091], [7.419, 6.053, 5.757], [10.403, 7.511, 7.941], [9.184, 10.084, 0.653], [1.404, 3.442, 0.229], [8.314, 1.362, 8.157], [0.865, 10.577, 1.083], [0.925, 3.591, 2.866], [10.171, 0.979, 2.351], [7.209, 5.951, 2.976], [2.097, 8.514, 3.592]], "Si": [[2.154, 1.139, 8.049], [1.406, 3.724, 7.053], [8.072, 9.492, 1.722], [6.346, 2.143, 4.843], [6.585, 1.203, 2.138], [5.285, 0.99, 7.593], [2.988, 9.816, 4.114], [10.289, 0.284, 0.864], [3.897, 0.541, 1.582], [10.69, 4.79, 2.794], [1.979, 9.737, 0.209], [2.893, 5.589, 5.199], [9.18, 7.593, 9.085], [0.522, 2.521, 10.158], [6.708, 4.635, 6.15], [7.584, 2.783, 8.162]]}}, "run_times": ["melt and quench on the learned potential PET-MAD-S 1.6 (with VASP's single points, to correct its pressure), 6 runs (98 to 103 atoms): 6,558 to 11,355 s each on 4 vCPUs (AMD EPYC).", "r²SCAN+rVV10 relaxation in VASP, 6 runs (98 to 103 atoms): 319 to 749 s each on 16 vCPUs (AMD EPYC, Intel Xeon).", "r²SCAN response to a field in VASP, 4 runs (98 to 103 atoms): 1,096 to 2,413 s each on 16 vCPUs (AMD EPYC, Intel Xeon).", "r²SCAN+rVV10 force constants in VASP, 4 runs (98 to 103 atoms): 512 to 912 s each on 16 vCPUs (AMD EPYC, Intel Xeon).", "r²SCAN+rVV10 elastic constants in VASP, 6 runs (98 to 103 atoms): 798 to 2,750 s each on 16 vCPUs (AMD EPYC, Intel Xeon).", "HSE06 levels in VASP, 4 runs (98 to 103 atoms): 145 to 248 s each on 16 vCPUs (AMD EPYC, Intel Xeon).", "r²SCAN optical spectrum in VASP, 4 runs (98 to 103 atoms): 385 to 716 s each on 16 vCPUs (AMD EPYC, Intel Xeon)."]}